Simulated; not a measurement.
{"subject": "Diffusion of one Pt adatom on Pt(111) under 3% of biaxial compression", "series": ["Adatoms on Pt(111) under 3% of biaxial compression, in which the adatom changes", "Pt adatoms on Pt(111), under strain, in which the biaxial strain changes"], "substrate": "The cell has Pt₆₄ and one adatom, in 10.77 × 10.77 Å at 60°, and is 22.3 Å high. It was cut from the fcc crystal (a = 3.926 Å in r²SCAN+rVV10), with close-packed rows along x, and its lowest 32 atoms are held. The clean slab was relaxed in each semilocal method, also from one random shake, which found nothing lower by over 0.02 eV. No other reconstruction was tried, whatever the real face does.", "method": {"r²SCAN+rVV10": "Plane-wave PAW in the DFT code, with a cutoff of 570 eV (the middle of a smooth one), 3 × 3 k-points centred on Γ, Gaussian smearing of 0.15 eV extrapolated to zero, and a dipole correction. Sites and saddles were run without spin, unless a test of each found a lower magnetic state. Each site and saddle is converged to 0.03 eV/Å on DFT's own forces, and each saddle's DFT curvature along its path is negative or nearly zero, unless a doubt says otherwise. Forces had an SCF tolerance of 1e-6 eV an atom, which is looser than the default. Each energy had the default, and the program's search for lower electronic states.", "PBEsol": "Converged in the same way at its own lattice constant (-0.2%), with a cutoff of 420 eV. Its points began at r²SCAN+rVV10's, and it had no search of its own for other sites or paths.", "RPBE": "Converged in the same way at its own lattice constant (+1.7%), with a cutoff of 420 eV. Its points began at r²SCAN+rVV10's, and it had no search of its own for other sites or paths.", "search": "The learned potential PET-MAD-S v1.6.0, corrected to this case's 16 r²SCAN+rVV10 points, proposed the structures. From 6 unlike places it found 2 sites and traced 2 paths between sites, and 4 exchanges with one surface atom, of which DFT followed the lowest if it came within about 0.6 eV of the hops. Every energy here is DFT's, but which sites a saddle joins, and the stability of each point in other directions, rest on that corrected potential.", "left_out": "The energies have no zero-point or thermal part, and no spin–orbit coupling. The cell is neutral, and the surface has no defects but those named."}, "known_errors": ["No measurement on a strained, capped, alloyed or partly covered metal was compared. Against 87 measured barriers on flat faces, mostly of metals, r²SCAN+rVV10's median error is 26% (0.08 eV), more often too high than too low, which misses our mark of 20%. Between cases that share an adatom or a substrate and differ by over 0.1 eV, it has the right order in 169 of 186 pairs, with a mean error of 47% of the mean difference. The measurements have errors too, and those of different laboratories sometimes differ severalfold. On the 67 that all three have, the median errors are 25% in r²SCAN+rVV10, 26% in PBEsol and 19% in RPBE.", "Against 26 measured adsorption energies of metal atoms, nearly all on metals, r²SCAN+rVV10's median error is 26% (0.53 eV; always guessing the measured median gives 15%), and it binds too strongly in 21. That misses our mark of 10%.", "A harder search from other starts, begun on another potential, was made for 24 random cases of this sort. It changed none of 31 barriers by over 0.03 eV, and 2 more had a value in only one of the searches. Rearranged structures are only met by chance, and it met one over 0.1 eV below the usual search's lowest in 1 of those cases. In one its lowest site was 1.6 eV (20%) higher.", "In 15 random cases on flat metals, two more layers with a finer k-mesh and more vacuum changed barriers by a mean of 0.01 eV (2% of their mean size) and at most 0.03 eV, and adsorption energies by a mean of 0.04 eV (1% or less of their mean size) and at most 0.14 eV. In 1 case the larger cell gave no barrier. In one more the two cells' lowest sites were unlike structures, 2.8 eV apart.", "In 11 random cases on flat metals, a wider cell changed barriers by a mean of 0.01 eV (3% of their mean size) and at most 0.07 eV, and adsorption energies by a mean of 0.04 eV (1% of their mean size) and at most 0.11 eV. In one more the two cells' lowest sites were unlike structures, 1.1 eV apart."], "meanings": "An adsorption energy is from the clean slab and the free atom, and is negative where the atom binds. A barrier for hopping is the highest saddle on the lowest route that was found from the adatom's lowest site to a copy of it, less that site's energy. A structure counts as rearranged, and not as a site, if an atom of the slab has left its place, or if the adatom lies over 2 Å below where it would touch the slab from above (by covalent radii).", "doubts": ["Some of these results are doubtful; see the notes after them."], "energies_eV": {"barrier for hopping, in the easiest direction": {"r²SCAN+rVV10": 0.287, "PBEsol": 0.266, "RPBE": 0.253}, "adsorption energy": {"r²SCAN+rVV10": -4.642, "PBEsol": -4.797, "RPBE": -3.676}}, "agreement_between_methods": ["The barrier for hopping spans 0.034 eV among these 3 methods, or 13% of their mean size.", "The adsorption energy spans 1.121 eV among these 3 methods, or 26% of their mean size.", "They agree on the sign of each energy that more than one of them gives."], "rates_per_second": {"about": "At 25, 100, 250 and 400 °C, for crossing one copy of that saddle from the site that its barrier counts from, by transition-state theory with no tunnelling or recrossing. Every method takes r²SCAN+rVV10's prefactors, which treat the adatom alone, on a held slab, as a quantum harmonic oscillator. The prefactors haven't been checked against measurements, and an error of 0.1 eV in a barrier changes a rate 49-fold at 25 °C and 5.6-fold at 400 °C.", "hopping, in the easiest direction": {"prefactor": "2.0e12, 2.0e12, 2.0e12, 2.0e12 (from vibrations of 2.4, 2.4 and 4.6 THz at the site, and 2.8 and 4.6 THz across the saddle)", "r²SCAN+rVV10": "2.9e7, 2.7e8, 3.5e9, 1.4e10", "PBEsol": "6.5e7, 5.2e8, 5.5e9, 2.1e10", "RPBE": "1.1e8, 7.7e8, 7.4e9, 2.6e10", "fastest_over_slowest": "3.8, 2.9, 2.1, 1.8"}}, "routes_in_r²SCAN+rVV10": {"barrier for hopping, in the easiest direction": "Routes of this height span the whole plane. On the corrected potential one of them has 2 moves, of 1.6 and 1.6 Å, and advances by (2.7, 0.0) Å."}, "sites_and_saddles_in_r²SCAN+rVV10": {"lowest site": {"place": "an fcc hollow (above no atom of the second layer)", "nearest_neighbours_A": "3 Pt at 2.55", "height_over_the_clean_slab's_outermost_atom_A": 1.95, "most_displaced_atom_of_the_slab": "Pt, by 0.07 Å", "adatom's_Bader_charge_e": 0.0, "adatom's_Hirshfeld_moment_muB": 0.0, "change_in_the_work_function_eV": -0.52, "atoms_around_the_adatom_A": "Pt 0.00 0.00 0.00; Pt 0.00 1.62 -1.96; Pt 1.40 -0.81 -1.96; Pt -1.40 -0.81 -1.96; Pt 2.70 1.56 -1.96; Pt 0.00 -3.12 -1.96; Pt -2.70 1.56 -1.96"}, "saddle of the hop": {"energy_over_the_lowest_site_eV": 0.287, "place": "0.2 Å from a bridge", "nearest_neighbours_A": "2 Pt at 2.50, 1 Pt at 2.79", "height_over_the_clean_slab's_outermost_atom_A": 1.95, "most_displaced_atom_of_the_slab": "Pt, by 0.23 Å", "adatom's_Bader_charge_e": -0.01, "adatom's_Hirshfeld_moment_muB": 0.0, "change_in_the_work_function_eV": -0.45, "adatom's_rough_share_of_the_motion_along_the_path": 0.88, "atoms_around_the_adatom_A": "Pt 0.00 0.00 0.00; Pt -0.80 1.19 -2.05; Pt 0.63 -1.29 -2.05; Pt 1.90 1.10 -1.72; Pt -2.09 -1.21 -1.81; Pt 0.59 3.47 -1.93; Pt 3.30 -1.23 -1.93; Pt -3.48 1.11 -1.95; Pt -0.77 -3.57 -1.95"}, "other site 1": {"energy_over_the_lowest_site_eV": 0.198, "place": "an hcp hollow (above an atom of the second layer)", "nearest_neighbours_A": "3 Pt at 2.56", "height_over_the_clean_slab's_outermost_atom_A": 2.0, "most_displaced_atom_of_the_slab": "Pt, by 0.05 Å", "adatom's_Bader_charge_e": 0.01, "adatom's_Hirshfeld_moment_muB": 0.0, "change_in_the_work_function_eV": -0.52, "atoms_around_the_adatom_A": "Pt 0.00 0.00 0.00; Pt 1.38 0.80 -2.01; Pt 0.00 -1.59 -2.01; Pt -1.38 0.80 -2.00; Pt 2.71 -1.56 -2.00; Pt 0.00 3.13 -2.00; Pt -2.71 -1.56 -2.00"}}, "clean_surface": {"work_function_eV": {"r²SCAN+rVV10": 5.86, "PBEsol": 5.83, "RPBE": 5.59}, "top_layer's_d_band_centre_from_the_Fermi_level_eV": {"r²SCAN+rVV10": {"Pt": -2.46}}}, "free_atom": {"moment_muB": {"r²SCAN+rVV10": 2.0, "PBEsol": 2.0, "RPBE": 2.0}, "has_fractional_occupations_in": ["PBEsol"]}, "notes_on_the_results": {"doubts": ["For the lowest site, saddle of the hop, other site 1 and clean slab, the program warned in r²SCAN+rVV10 that it couldn't rule out a lower magnetic state."]}, "run_times": ["r²SCAN+rVV10 relaxation of a bulk metal in the DFT code (1 atoms): 10 s on 8 vCPUs (AMD EPYC).", "r²SCAN+rVV10 relaxation of a clean slab (64 atoms): 1,157 s on 16 vCPUs (AMD EPYC).", "search for sites and paths on the learned potential PET-MAD-S v1.6.0 (65 atoms): 1,184 s on 8 vCPUs (AMD EPYC).", "r²SCAN+rVV10 single points that steer the search in the DFT code, 5 runs (65 atoms): 167 to 253 s each on 16 vCPUs (AMD EPYC).", "search for sites and paths on the learned potential PET-MAD-S v1.6.0, corrected to the DFT points so far, 2 runs (65 atoms): 230 to 311 s each on 8 vCPUs (AMD EPYC, Intel Xeon).", "r²SCAN+rVV10 points that settle a minimum, and its search for lower states, in the DFT code, 2 runs (65 atoms): 2,178 to 3,527 s each on 16 vCPUs (Intel Xeon, Intel Xeon 6975P-C).", "r²SCAN+rVV10 points that settle a saddle, and its search for lower states, in the DFT code (65 atoms): 1,331 s on 16 vCPUs (AMD EPYC).", "r²SCAN+rVV10 single point of a clean slab, with the search for lower states, in the DFT code (64 atoms): 2,560 s on 16 vCPUs (Intel Xeon).", "r²SCAN+rVV10 states of a free atom in the DFT code (1 atoms): 323 s on 8 vCPUs (AMD EPYC).", "r²SCAN+rVV10 single points for the adatom's vibrations in the DFT code, 2 runs (65 atoms): 568 to 1,428 s each on 16 vCPUs (Intel Xeon).", "PBEsol relaxation of a bulk metal in the DFT code (1 atoms): 7 s on 8 vCPUs (AMD EPYC).", "PBEsol relaxation of a clean slab, 2 runs (64 atoms): 22 to 291 s each on 16 vCPUs (AMD EPYC, Intel Xeon 6975P-C).", "PBEsol single point of a clean slab, with the search for lower states, in the DFT code (64 atoms): 291 s on 16 vCPUs (AMD EPYC 9755).", "PBEsol states of a free atom in the DFT code (1 atoms): 16 s on 8 vCPUs (AMD EPYC).", "PBEsol points that settle a minimum, and its search for lower states, in the DFT code, 2 runs (65 atoms): 342 to 422 s each on 16 vCPUs (Intel Xeon, Intel Xeon 6975P-C).", "PBEsol points that settle a saddle, and its search for lower states, in the DFT code (65 atoms): 310 s on 16 vCPUs (Intel Xeon).", "RPBE relaxation of a bulk metal in the DFT code (1 atoms): 8 s on 8 vCPUs (AMD EPYC).", "RPBE relaxation of a clean slab, 2 runs (64 atoms): 16 to 419 s each on 16 vCPUs (AMD EPYC, Intel Xeon 6975P-C).", "RPBE single point of a clean slab, with the search for lower states, in the DFT code (64 atoms): 223 s on 16 vCPUs (AMD EPYC).", "RPBE states of a free atom in the DFT code (1 atoms): 24 s on 8 vCPUs (AMD EPYC).", "RPBE points that settle a minimum, and its search for lower states, in the DFT code, 2 runs (65 atoms): 595 to 1,000 s each on 16 vCPUs (Intel Xeon).", "RPBE points that settle a saddle, and its search for lower states, in the DFT code (65 atoms): 424 s on 16 vCPUs (AMD EPYC)."]}